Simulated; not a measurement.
{"formula": "DyP5", "space_group": "P2_1/m", "property": "surface energy and band edges", "of": {"face": "(0 1 0)", "terminations": ["DyP, with P at 1.48 Å beneath it as cut", "P, with P at 0.59 Å and P at 1.14 Å beneath it as cut"]}, "method": {"name": "r²SCAN on a slab, with HSE06 for the band edges that are marked so", "program": "our DFT code", "known_error": "In our tests on ten faces, ionisation energies were on average 0.4 eV off in HSE06 and 0.8 in r²SCAN, and up to 1.1 and 1.7 too low (MgO), and seven faces' affinities 0.3 and 0.4 eV off on average, and up to 0.9 and 1.2; the surface energy is untested."}, "notes": ["The band edges are the crystal's own, and leave out the face's states in the gap, which either side may hold.", "The cut breaks 11.6 Dy–P (2.93 to 3.00 Å) and 3.9 P–P (2.20 Å) bonds per nm², for the two new faces together.", "The slab's two sides differ, so its energy and stress are their means, and any pair of numbers is in the order of the terminations.", "The band edges leave out the 4f levels of Dy, which may really lie in the gap and set the ionisation energy or the affinity.", "The slab is bare and stoichiometric. A learned potential (PET-OMat) chose its cut and starting positions, from which r²SCAN relaxed it, with its middle held. A reconstruction may have been missed.", "The remaining notes are on the crystal's structure and ground state.", "Dy is calculated as trivalent, with its 4f electrons held in the core, so their moment and levels are left out. Its PAW file is pslibrary's, regenerated with an added f projector that was set by agreement with VASP."], "caution": "Some of these results are doubtful; see the notes after them.", "values": {"mean_surface_energy_J_per_m2": 0.97, "ionisation_energy_eV": [4.41, 5.37], "electron_affinity_eV": [4.11, 5.07], "ionisation_energy_hse06_eV": [4.66, 5.56], "electron_affinity_hse06_eV": [4.0, 4.9], "filled_surface_states_above_valence_top_eV": 0.18, "mean_tensile_surface_stress_averaged_over_directions_N_per_m": 1.1, "outer_atoms_move_out_from_slab_middle_A": [{"Dy": -0.5, "P": 0.09}, {"P": 0.14}]}, "structure": {"cell": {"a": 4.958, "b": 9.404, "c": 5.356, "beta": 102.34}, "sites": [["Dy", "2e", 0.0034, 0.25, 0.3476], ["P", "2e", 0.2795, 0.25, 0.8942], ["P", "4f", 0.2875, 0.529, 0.4035], ["P", "4f", 0.3845, 0.5921, 0.045]], "relaxed_in": "r²SCAN", "starting_structure": "a calculated one from the Materials Project", "slab": {"atoms": 36, "thickness_A": 28.2, "surface_cell": {"a": 4.96, "b": 5.36, "gamma": 102.3}}}, "ground_state": {"method": "r²SCAN", "program": "our DFT code", "energy_above_hull_meV_per_atom": 0, "magnetic_order_without_4f_moments": "none"}, "notes_on_the_results": {"notes": ["Relaxing moves P atoms by up to 1.0 Å, so the values are of a face that has rearranged, and may no longer end as it was cut.", "Another cut of this face gives 0.96 J/m².", "The remaining notes are on the crystal's structure and ground state.", "In r²SCAN, a gap as narrow as this crystal's is often half the real one, or less."]}, "run_times": {"this_property": ["The learned potential PET-OMat, first guess at the structure, which DFT may not use (12 atoms): 10 s on 4 vCPUs (AMD EPYC).", "The learned potential PET-OMat, screening and relaxations of candidate slabs, 4 runs (at most 128 atoms): from 1.9 min (1 face) to 6.2 min (14 faces) on 16 vCPUs (AMD EPYC), summing to 12 min.", "Our DFT code, r²SCAN relaxation in a fixed cell, 11 runs (cell with vacuum): from 22 s (36 atoms, 12 k-points, 5 steps) to 74 s (72 atoms, 15 k-points, 8 steps) on 16 vCPUs (AMD EPYC), summing to 8.8 min.", "Our DFT code, r²SCAN single point, 16 runs: from 11 s (24 atoms, 72 k-points) to 65 s (60 atoms, 54 k-points, cell with vacuum) on 16 vCPUs (AMD EPYC), summing to 7.3 min.", "Our DFT code, r²SCAN single point, 5 runs: from 13 s (12 atoms, 135 k-points) to 30 s (36 atoms, 6 k-points, cell with vacuum) on 4 vCPUs (AMD EPYC), summing to 1.7 min.", "Our DFT code, r²SCAN single point with band energies, 4 runs (cell with vacuum): from 43 s (60 atoms, 15 k-points, bands at 14 k-points) to 97 s (72 atoms, 18 k-points, bands at 22 k-points) on 16 vCPUs (AMD EPYC), summing to 4.4 min.", "Our DFT code, r²SCAN single point with band energies, 2 runs (12 atoms, bands at 1 k-point): 11 s (72 k-points) and 12 s (90 k-points) on 4 vCPUs (AMD EPYC).", "Our DFT code, HSE06 single point with band energies (12 atoms, 72 k-points, bands at 2 k-points): 2.3 min on 16 vCPUs (AMD EPYC).", "Our DFT code, HSE06 single point, 5 runs (cell with vacuum): from 5.0 min (24 atoms, 12 k-points) to 1.9 h (60 atoms, 4 k-points) on 16 vCPUs (AMD EPYC), summing to 3.0 h.", "Together these used 58 vCPU-hours.", "These runs were for 5 cuts of its faces together."]}}